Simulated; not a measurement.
{"formula": "Mg2ZrPd2", "space_group": "Cmmm", "property": "electric field gradients and quadrupole couplings", "method": {"name": "r²SCAN", "program": "our DFT code", "known_error": "In our tests on 74 crystals, 83 quadrupole couplings of various elements lay typically 10% from the measured ones, and within 25% four times in five, though small ones can be far off."}, "notes": ["The gradients are for atoms at rest. Vzz is the tensor's principal value of largest size. A coupling is the size of eQVzz/h, for the isotope's tabulated quadrupole moment Q (Stone, IAEA, INDC(NDS)-0833, 2021).", "The gradient at Pd is what is left of large parts that cancel. In our repeats of gradients over 0.3 × 10²¹ V/m² that passed our other checks, our DFT code's and VASP's sizes differed by over a quarter at 3 of 36 sites of Pd and 12 of 55 of Pt."], "caution": "Some of these results are doubtful; see the notes after them.", "structure": {"cell": {"a": 3.255, "b": 19.214, "c": 3.041}, "sites": [["Mg", "4i", 0, 0.178, 0], ["Zr", "2a", 0, 0, 0], ["Pd", "4j", 0, 0.4053, 0.5]], "relaxed_in": "r²SCAN", "starting_structure": "a calculated one from the Alexandria database"}, "values": {"sites": {"Mg": {"Vzz_1e21_V_per_m2": -0.47, "asymmetry": 0.52, "Vzz_axis": "along a", "isotope": "25Mg", "quadrupole_coupling_size_MHz": 2.28, "highest_NQR_line_MHz": 0.652}, "Zr": {"Vzz_1e21_V_per_m2": 3.7, "asymmetry": 0.05, "isotope": "91Zr", "quadrupole_coupling_size_MHz": 15.8, "highest_NQR_line_MHz": 4.73}, "Pd": {"Vzz_1e21_V_per_m2": -2.61, "asymmetry": 0.34, "isotope": "105Pd", "quadrupole_coupling_size_MHz": 41.7, "highest_NQR_line_MHz": 12.3}}}, "ground_state": {"method": "r²SCAN", "program": "our DFT code", "energy_above_hull_meV_per_atom": 101, "magnetic_order": "none"}, "notes_on_the_results": {"notes": ["At Zr and Pd, a coarser mesh of k-points may change the gradient by up to a quarter, or by 0.04 × 10²¹ V/m² where it is small."]}, "run_times": {"this_property": ["Our DFT code, r²SCAN single point with electric field gradients (5 atoms, 4,104 k-points): 15 s on 16 vCPUs (AMD EPYC).", "Our DFT code, r²SCAN single point with electric field gradients (5 atoms, 1,920 k-points): 26 s on 4 vCPUs (AMD EPYC).", "Together these used 5.7 vCPU-minutes."]}}